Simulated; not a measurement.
{"formula": "CdGaSbTe", "space_group": "R3m", "property": "lattice thermal conductivity", "of": {"temperature_K": 600}, "method": {"name": "the phonons' Boltzmann equation with three-phonon, four-phonon and isotope scattering, and wave-like tunnelling between branches, on forces from r²SCAN+rVV10", "program": "The DFT code, phono3py 4.13 and FourPhonon 1.3, with our own scripts for the force constants", "known_error": "In our test of r²SCAN near 300 K on 44 crystals that are bonded in three dimensions, it lay typically 13% above single crystals' measured values and 50% above polycrystals', and one in ten was off by a factor of 2."}, "notes": ["The crystal is taken as perfectly ordered, and any mixing of its elements on one kind of site, as in a solid solution, would usually lower the conductivity, and greatly if their masses differ widely.", "The conductivity is a mean over directions, for the perfect lattice as it is at 0 K, whether or not that survives to this temperature.", "The force constants were fitted to the forces in 150 randomly displaced supercells, with Born charges found by perturbation theory with r²SCAN.", "The strongest bonds set the cubic forces' share, which says little of a loosely held atom.", "The carriers' medians are weighted by the heat that each mode carries, and that of the free path needn't be the product of the other two. These medians follow whichever modes still carry the heat, so more scattering can raise them.", "Branches are counted from the lowest at each wavevector.", "The phonons' mesh has 3,249 wavevectors, and a listed mode's share of the heat is that of all its equivalent wavevectors together. The modes nearest Γ also stand for the longer waves that the mesh misses, so their shares, and those of the lowest frequencies, depend on the mesh. The four-phonon rates are sampled at random, so the lifetime and share of a mode that is scattered mostly that way can be far off.", "Tunnelling between branches is in the conductivity, and is left out of the shares of the heat and of the medians.", "The grains' walls are taken to scatter every phonon. The values by axis within one grain have the bulk crystal's tunnelling.", "Wavevectors q are in the reciprocal axes of the conventional cell.", "The values leave out spin–orbit coupling.", "The remaining notes are on the crystal's structure and ground state.", "The ground state's two gaps alone don't show whether spin–orbit coupling has inverted the bands.", "Without spin–orbit coupling, a narrow gap in r²SCAN+rVV10 of a compound of Sb, Te, Hg or Tl can be too wide as well as too narrow.", "With spin–orbit coupling a gap in r²SCAN+rVV10 is usually too narrow, unless the bands are inverted, so it needn't be nearer the real one than the gap without."], "values": {"conductivity_W_per_m_K": 2.8, "conductivity_by_axis_W_per_m_K": {"a": 3.0, "b": 3.0, "c": 2.4}, "isotopically_pure_conductivity_W_per_m_K": 2.9, "conductivity_in_100_nm_grains_W_per_m_K": 2.0, "conductivity_by_axis_within_one_100_nm_grain_W_per_m_K": {"a": 2.2, "b": 2.2, "c": 1.6}, "frequency_below_which_heat_is_carried_in_100_nm_grains_cm-1": {"50%": 48, "90%": 97}, "percent_of_heat_by_the_lowest_three_branches_in_100_nm_grains": 52, "lattice_thermal_diffusivity_mm2_per_s": 2.2, "isochoric_heat_capacity_MJ_per_m3_K": 1.31, "heat_carriers": {"median_free_path_nm": 21, "median_speed_km_per_s": 1.8, "median_lifetime_ps": 12, "percent_of_heat_capacity_that_carries_half_the_heat": 2.2}, "frequency_below_which_heat_is_carried_cm-1": {"50%": 39, "90%": 84}, "percent_of_heat_by_frequency_cm-1": {"0 to 20": 26, "20 to 40": 25, "40 to 60": 26, "60 to 80": 12, "80 to 100": 5, "100 to 120": 3, "over 120": 4}, "percent_of_heat_by_branch": {"1": 19, "2": 25, "3": 20, "4": 14, "5": 17, "6": 4, "7 to 12": 2}, "modes_that_carry_the_most_heat": [{"branch": 3, "at": "q = (1/19, 0, 0)", "equivalent_wavevectors": 6, "frequency_cm-1": 17, "speed_km_per_s": 3.6, "lifetime_ps": 73, "percent_of_heat": 3.7}, {"branch": 2, "at": "q = (1/19, 0, 0)", "equivalent_wavevectors": 6, "frequency_cm-1": 9, "speed_km_per_s": 1.9, "lifetime_ps": 240, "percent_of_heat": 3.5}, {"branch": 1, "at": "q = (1/19, 0, 0)", "equivalent_wavevectors": 6, "frequency_cm-1": 9, "speed_km_per_s": 1.9, "lifetime_ps": 240, "percent_of_heat": 3.4}, {"branch": 1, "at": "q = (1/19, 0, 1/3)", "equivalent_wavevectors": 6, "frequency_cm-1": 14, "speed_km_per_s": 2.0, "lifetime_ps": 130, "percent_of_heat": 1.8}, {"branch": 2, "at": "q = (0, 1/19, 1/3)", "equivalent_wavevectors": 6, "frequency_cm-1": 15, "speed_km_per_s": 2.2, "lifetime_ps": 90, "percent_of_heat": 1.5}, {"branch": 3, "at": "q = (1/19, 0, 1/3)", "equivalent_wavevectors": 6, "frequency_cm-1": 24, "speed_km_per_s": 3.6, "lifetime_ps": 29, "percent_of_heat": 1.4}, {"branch": 1, "at": "q = (0, 1/19, 1/3)", "equivalent_wavevectors": 6, "frequency_cm-1": 11, "speed_km_per_s": 1.5, "lifetime_ps": 170, "percent_of_heat": 1.4}, {"branch": 2, "at": "q = (1/19, 0, 1/3)", "equivalent_wavevectors": 6, "frequency_cm-1": 14, "speed_km_per_s": 1.9, "lifetime_ps": 96, "percent_of_heat": 1.3}], "heat_capacity_weighted_anharmonic_linewidth_percent_of_frequency": 3.2, "that_linewidth_without_four_phonon_scattering_percent": 1.9, "cubic_forces_at_classical_thermal_displacements_percent_of_harmonic": 28, "four_phonon_percent_of_heat_carrying_phonons_scattering": 33, "tunnelling_percent_of_conductivity": 3}, "structure": {"cell": {"a": 4.419, "c": 22.231}, "sites": [["Cd", "3a", 0, 0, 0], ["Ga", "3a", 0, 0, 0.4945], ["Sb", "3a", 0, 0, 0.1249], ["Te", "3a", 0, 0, 0.6143]], "relaxed_in": "r²SCAN+rVV10", "starting_structure": "a calculated one, made by putting other elements into a structure from the Materials Project or the Crystallography Open Database and relaxing it with the learned potential PET-OMat"}, "ground_state": {"method": "r²SCAN+rVV10", "program": "dft", "energy_above_hull_meV_per_atom": 42, "magnetic_order": "none"}, "notes_on_the_results": {"notes": ["The conductivity would be 60% higher without four-phonon scattering, and 2% lower in the relaxation-time approximation.", "Our own correction for the longest sound waves, which phono3py's mesh samples poorly, gives 9% of the conductivity.", "Tunnelling isn't calculated again for the mean values without four-phonon scattering, with one isotope of each element and in grains, but is held at 0.07 W/(m K).", "By the fitted force constants, the lowest optical mode at Γ is 33 cm⁻¹, moving the atoms mostly perpendicular to c, with 35% of its kinetic energy on Sb, 25% on Cd, 21% on Ga and 19% on Te; and the lowest mode of the waves that double the cell, at q = (0, 1/2, 1), is 26 cm⁻¹, moving the atoms mostly perpendicular to c, with 55% of its kinetic energy on Cd and 43% on Te. Under 40 cm⁻¹ the fit can be off by tens of cm⁻¹, and can hide a weak instability.", "A separate calculation of its harmonic spectrum, by frozen waves, found no imaginary mode at its own wavevectors."]}, "run_times": {"this_property": ["Drawing of randomly displaced supercells: 1 s on 4 vCPUs (Intel Xeon).", "r²SCAN+rVV10 single point, 13 runs: from 3 s (32 atoms, 24 k-points) to 4 s (32 atoms, 60 k-points) on one H100 GPU, summing to 46 s.", "r²SCAN+rVV10 single point, 129 runs: from 8 s (16 atoms, 48 k-points) to 60 s (32 atoms, 60 k-points) on 16 vCPUs, summing to 43 min.", "r²SCAN+rVV10 single point, 12 runs: from 25 s (16 atoms, 3×3×3 k-mesh) to 3.5 min (28 atoms, 36 k-points) on 4 vCPUs, summing to 17 min.", "r²SCAN DFPT permittivity and Born charges with their ground state (4 atoms, 338 k-points, further k-points of its own for the field's response): 3.6 min on 4 vCPUs (Intel Xeon 6975P-C).", "phono3py and FourPhonon, phonon Boltzmann transport with three-phonon scattering and randomly sampled four-phonon processes, after a fit of force constants to given forces (4 atoms, 3,249 three-phonon q-points): 2.4 min on 16 vCPUs (Intel Xeon).", "Together these used 13 vCPU-hours and 46 s of an H100."]}}